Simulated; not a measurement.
{"formula": "Pd3CuAg2", "space_group": "Cmmm", "property": "plasma frequency and Fermi velocity", "method": {"name": "r²SCAN", "program": "The DFT code and BoltzTraP2 26.3.1", "known_error": "In our tests on 28 metals, its plasma frequencies missed the measured ones by 13% in the median and were mostly too high, most of all in the magnets Fe and FeSn, at 1.7 and 2.6 times the measured."}, "notes": ["BoltzTraP2 interpolated the bands from 3678 irreducible k-points. The sums over the Fermi surface are at 300 K, without spin–orbit coupling. The plasma frequency is Drude's, unscreened. All electrons are taken to have one mean free path λ, which isn't calculated. Correlations that make electrons heavier are left out."], "structure": {"cell": {"a": 3.961, "b": 11.926, "c": 7.68}, "sites": [["Pd", "4k", 0, 0, 0.2405], ["Pd", "8n", 0, 0.33, 0.2332], ["Cu", "4i", 0, 0.1685, 0], ["Ag", "2b", 0.5, 0, 0], ["Ag", "2c", 0.5, 0, 0.5], ["Ag", "4j", 0, 0.1669, 0.5]], "relaxed_in": "r²SCAN", "starting_structure": "a calculated one from the Alexandria database"}, "values": {"plasma_frequency_eV": 6.34, "rms_fermi_velocity_1e5_m_per_s": 7.65, "resistivity_times_mean_free_path_1e-16_ohm_m2": 10.2, "lowest_plasma_frequency_eV": 5.97, "highest_plasma_frequency_eV": 6.55, "resistivity_times_mean_free_path_along_best_axis_1e-16_ohm_m2": 9.16, "resistivity_times_mean_free_path_along_worst_axis_1e-16_ohm_m2": 12.8}, "ground_state": {"method": "r²SCAN", "program": "dft", "energy_above_hull_meV_per_atom": 37, "magnetic_order": "none"}, "notes_on_the_results": {"notes": ["The plasma frequency is 6.55 eV along b, 6.50 along a and 5.97 along c, with a root mean square of 6.34. On their own k-mesh, these sums have 0.40 states per eV and atom at the Fermi level.", "The resistivity times λ is 9.16 × 10⁻¹⁶ Ω m² along b, 9.32 along a and 12.8 along c, with a harmonic mean of 10.2."]}, "run_times": {"this_property": ["r²SCAN single point with band energies, 14 runs (12 atoms, 240 k-points): from 22 s (bands at 204 k-points) to 59 s (bands at 663 k-points) on 16 vCPUs, summing to 7.5 min.", "BoltzTraP2, band interpolation and Boltzmann transport, 4 runs (12 atoms, 10 bands): from 13 s (81 irreducible k-points) to 22 s (1,326 irreducible k-points) on 4 vCPUs (AMD EPYC), summing to 67 s.", "BoltzTraP2, band interpolation and Boltzmann transport (12 atoms, 10 bands, 3,678 irreducible k-points): 63 s on 32 vCPUs (AMD EPYC).", "Together these used 2.6 vCPU-hours."]}}